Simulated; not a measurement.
{"formula": "Y5Ni2Cu", "space_group": "I4/mcm", "property": "orbital make-up of the electronic states", "method": {"name": "r²SCAN, with Löwdin's projections of the states", "program": "our DFT code", "known_error": "In our tests on 61 crystals, our DFT code and VASP agreed within 0.05 eV on a centre and 1 point on a share nine times in ten, but another choice of orbitals often changes a share by 10 to 60% of itself, and typically moves a centre by 0.1 eV, or by 0.3 for an early metal's d and 0.7 for a metal's p."}, "notes": ["Our DFT code projects the states on free atoms' orbitals, made orthogonal by Löwdin's method, and our own script averages over energy, so counts and shares are approximate.", "A shell's centre is the mean energy of the middle 80% of its filled states, over all its element's atoms, and its marks are the means around their 10% and 90% points. Its count includes its share of the bonds, so a formally empty shell has one too.", "Energies are from the Fermi level, and states are counted down to −12 eV, or −17 for Y 4d. A shell may have gaps between its marks, so its centre is a mean and needn't be a level. Weight in a distant band can pull a mark far out, and the centre too.", "Densities of states are of both spins, and are converged to about 5%, except beside narrow peaks and in dips. Those at the Fermi level are averaged over about 0.1 eV, so beside a steep edge they take in its tail.", "The rest of the states lies in shells that aren't named, such as most elements' outer s, or in no orbital, as between the atoms. Most metals' empty p shells aren't projected on, so their neighbours' counts and shares take in part of that weight.", "The d shell of Y is wide enough to take in part of the neighbours' states, so its weight in the filled states and at the Fermi level can be too high."], "structure": {"cell": {"a": 7.563, "c": 13.008}, "sites": [["Y", "4c", 0, 0, 0], ["Y", "16l", 0.1639, 0.6639, 0.1393], ["Ni", "8h", 0.3765, 0.8765, 0], ["Cu", "4a", 0, 0, 0.25]], "relaxed_in": "r²SCAN", "starting_structure": "a calculated one from the Alexandria database"}, "values": {"filled_shells": {"Y 4d": {"electrons_per_atom": 2.1, "centre_eV": -1.65, "lower_mark_eV": -3.4, "upper_mark_eV": -0.2}, "Ni 3d": {"electrons_per_atom": 8.9, "centre_eV": -2.05, "lower_mark_eV": -2.6, "upper_mark_eV": -1.4}, "Cu 3d": {"electrons_per_atom": 9.7, "centre_eV": -2.97, "lower_mark_eV": -3.1, "upper_mark_eV": -2.6}}, "states_at_the_fermi_level_per_eV_per_atom": 1.1, "mean_states_per_eV_per_atom_in_ranges_from_the_fermi_level": {"−1.5 to 0 eV": 0.72, "−0.3 to 0 eV": 0.92, "0 to 0.3 eV": 1.03, "0 to 1.5 eV": 1.25}, "shares_at_the_fermi_level_percent": {"Y 4d": 73, "Ni 3d": 9, "Cu 3d": 1, "the rest": 18}, "states_at_the_fermi_level_per_eV_per_atom_of_its_element": {"Y 4d": 1.27, "Ni 3d": 0.38, "Cu 3d": 0.12}}, "ground_state": {"method": "r²SCAN", "program": "our DFT code", "energy_above_hull_meV_per_atom": 49, "magnetic_order": "none"}, "notes_on_the_results": {"notes": ["Within 1.5 eV of the Fermi level the density of states, per eV and atom and averaged over about 0.1 eV, is highest (1.68) at +1.25 eV. Within 1.5 eV of the Fermi level it is lowest (0.47) at −0.90 eV."]}, "run_times": {"this_property": ["Our DFT code, r²SCAN single point with density of states (16 atoms, 6×6×6 k-mesh, 10×10×10 k-mesh for the density of states): 35 s on 16 vCPUs (AMD EPYC)."]}}